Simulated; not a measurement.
{"formula": "LaPd3Si", "space_group": "P4mm", "property": "optical response and colour of a metal", "method": {"name": "r²SCAN", "program": "dft", "known_error": "In our tests on 21 metals, its reflectance near 633 nm missed the measured one by 4 percentage points in the median, but by 19 to 28 in copper, TiN and AuAl₂, and in an earlier test by 38 in VN."}, "notes": ["The spectrum is that of independent particles, without local fields or spin–orbit coupling. The free electrons' damping isn't calculated, but taken as 0.1 eV. The transitions between bands are smeared by 0.1 eV, and their lifetimes, which would smooth peaks and dips, are left out.", "A reflectance is a flat surface's at normal incidence, and the colour is that of its mirror reflection in daylight. They and ε are means over polarisations. The film is free-standing and has that mean ε, and the sunlight is AM1.5G. The sphere is far smaller than the wavelength, and a value for a range is a mean over photon energy.", "r²SCAN misplaces the f levels of La, so the transitions from or to them are unreliable.", "The lowest plasmon is taken as the first energy at which ε₁ rises through zero with an ε₂ under 2, or under 5 if that zero is sharp. The strongest peak of energy loss can lie far higher. Over 8 eV ε₁ often grazes zero, so the plasmon can be many eV wide, and another zero could have counted. Its energy hasn't been tested against measurement."], "values": {"unscreened_plasma_energy_of_free_electrons_eV": 4.24, "least_unscreened_plasma_energy_over_polarisations_eV": 3.93, "polarisation_of_plasmon_and_onset": "along c", "lowest_plasmon_eV": 22.81, "interband_onset_eV": null, "reflectance_percent": {"450 nm": 46, "550 nm": 47, "633 nm": 58, "650 nm": 59}, "permittivity_at_633_nm": {"ε1": -5.4, "ε2": 15}, "interband_ε2": {"0.5 eV": 76, "0.75 eV": 40, "1 eV": 25, "1.25 eV": 24, "1.5 eV": 22, "2 eV": 14, "3 eV": 12, "5 eV": 6.4}, "plasmonic_quality_−ε1/ε2_at_633_nm": 0.37, "colour_CIELAB": {"L*": 75, "a*": 6, "b*": 3, "C*": 6}, "sunlight_absorbed_by_an_opaque_piece_percent": 41, "daylight_through_a_10_nm_film_percent": 33, "width_of_hyperbolic_range_eV": 0.0, "absorption_of_a_small_sphere_in_water_um2_per_um3": {"400 to 700 nm": 19, "700 to 1350 nm": 5.8}, "mean_interband_ε2_from_800_to_2500_nm": 34}, "structure": {"cell": {"a": 4.207, "c": 5.318}, "sites": [["La", "1a", 0, 0, 0], ["Pd", "1b", 0.5, 0.5, 0.1469], ["Pd", "2c", 0.5, 0, 0.4909], ["Si", "1b", 0.5, 0.5, 0.7044]], "relaxed_in": "r²SCAN", "starting_structure": "a calculated one, made by putting other elements into a structure from the Materials Project or the Crystallography Open Database and relaxing it with the learned potential PET-OMat"}, "ground_state": {"method": "r²SCAN", "program": "dft", "energy_above_hull_meV_per_atom": 0, "magnetic_order": "none"}, "notes_on_the_results": {"notes": ["The DFT code found the electrons' ground state again for the spectrum, with its own PAW datasets, at the structure that an earlier build had relaxed. The spectrum's ε₁ includes, at each photon energy, the part from the empty bands above those that are summed, and from the atoms' cores where their datasets allow that.", "The free electrons' plasma energy is 4.24 eV (3.9 across c and 4.8 along c). The plasmon is given for light polarised along c, where the crystal conducts best. That polarisation's ε₁ first rises through zero at 2.17 eV, but with an ε₂ of 7.8 that is too damped to count as a plasmon. The lowest zero that is sharp, or has little loss, is the plasmon at 22.81 eV.", "For light polarised along c, the ε₂ of the transitions between bands is already over 1 at 0.3 eV, the lowest energy that is looked at, so no onset is given. A clear window, in which it stays under 1 just above the plasmon, is looked for only where the plasmon lies under 5 eV.", "At 633 nm, depending on the polarisation, it reflects 59% across c and 54% along c, a contrast of 6 points by the unrounded values.", "The absorption of a small sphere of it in water has no strong, clear peak between 0.5 and 5 eV, but rises to 75 μm² per μm³ by 5 eV. The sphere's plasmon needs ε₁ near −3.5 and a small ε₂.", "From 2.17 eV to 3.53 eV, ε₁ is negative for one polarisation and positive for another, and that is the widest of several such stretches. But to count as hyperbolic it has to be larger in size than ε₂ in both, and no such range is 0.05 eV wide. Within that stretch it comes nearest at 3.16 eV, where ε is −2.2 + 11i across c and 2.5 + 12i along c."]}, "run_times": {"this_property": ["r²SCAN single point with independent-particle optics (5 atoms, 600 k-points, 56 empty bands, k·p interpolation between 150 of the k-points): 37 s on 16 vCPUs (Intel Xeon)."]}}